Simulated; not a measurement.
{"formula": "C", "space_group": "Fd-3m", "property": "point defect", "of": {"defect": "Sb on C's site"}, "method": {"name": "DD-RSH-CAM supercell at one k-point, with the atoms relaxed from where r²SCAN left them after a search in PBEsol, and corrected for its size, with r²SCAN's changes of energy in a larger supercell of 280 atoms", "program": "VASP 6.6.1, with our DFT code for the band gap and the permittivities, and pydefect 0.10.1 for the correction", "known_error": "This sort of defect wasn't checked systematically, but donors' levels deeper than 0.1 eV were 0.4 eV from measured ones on average, and anion vacancies' 0.2 eV; those tests had no larger supercell and no relaxation in the hybrid. This method failed a later check on impurities of many sorts, though it would have passed without the cases in Ge. It missed 6 of 24 measured levels, and we allowed at most a fifth. With each missed one put at a band edge, it was off by 19% of the gap on average, and a guess of mid-gap by 28%. That leaves out 82 more, which it hadn't settled or hadn't been run for. Of the 17 in hosts other than Ge it missed 3, and was off by 14%, against that guess's 25%."}, "notes": ["Charges from +1 to −1 were calculated, in a supercell of 128 atoms whose images lie 10.1 Å apart. There, at one mean-value k-point, away from Γ, VASP relaxed ten defect structures with PBEsol, and then, with r²SCAN, the best at each charge that the defect held. A relaxation stops, often at its first step in the second functional, once it is predicted to gain under 4 meV more in the first or 8 meV in the second, and that gain is counted. One that runs out of steps may have up to 50 meV left. The size correction (after Kumagai and Oba) uses a static permittivity of 5.8.", "The remaining notes are on the crystal's structure and ground state.", "A real form can lie above another if it is made at high pressure or temperature. DFT can also misrank two forms, as r²SCAN puts rutile above anatase, and hcp Co above bcc.", "The gap in r²SCAN is typically 20 to 30% too narrow, by our tests."], "caution": "Some of these results are doubtful; see the notes after them.", "values": {"stable_charges": null, "transition_levels": null}, "structure": {"origin_choice": 2, "cell": {"a": 3.56}, "sites": [["C", "8a", 0.125, 0.125, 0.125]], "relaxed_in": "r²SCAN", "starting_structure": "a measured one from the Crystallography Open Database"}, "ground_state": {"method": "r²SCAN", "program": "our DFT code", "energy_above_hull_meV_per_atom": 113, "magnetic_order": "none"}, "notes_on_the_results": {"notes": ["VASP then relaxed the perfect cell and three of the defect's structures in DD-RSH-CAM, on the same lattice. The perfect cell's atoms hardly moved. The valence-band top is the perfect cell's highest level, moved by r²SCAN's step from its k-point to the true top, and the gap of 5.6 eV is DD-RSH-CAM's by our DFT code. DD-RSH-CAM's share of exact exchange falls from 100% at short range to 17% at long range, which is the inverse of the crystal's electronic permittivity, and is half way between at 0.3 Å.", "With r²SCAN, VASP also relaxed the states that are stable or nearly so in a larger supercell, of 280 atoms whose images lie 12.8 Å apart, and corrected them likewise. That changed their energies by −0.38 eV at +1 and −0.68 eV at 0. DD-RSH-CAM wasn't run in that cell, and its energies at those charges are given the same changes.", "Its levels in DD-RSH-CAM aren't settled, since at a charge of 0 a carrier has a wide orbital, which in so small a cell gains up to 0.3 eV too much by exchange with itself.", "Counting from the valence-band top, the study from r²SCAN's energies, in HSE06's gap of 5.3 eV, has (+1/0) at 5.06 eV. That puts (+1/0) 0.24 eV below HSE06's conduction-band bottom.", "These further numbers aren't settled. By DD-RSH-CAM's own states, at +1, 0 and −1, (+1/0) lies 0.56 eV below the conduction-band bottom. The energy of so spread an electron depends on the cell. At its one k-point, the perfect crystal's lowest empty level lies 0.73 eV above the conduction-band bottom, and the electron gains up to 0.34 eV by exchange with itself.", "At a charge of 0 the larger supercell changed the energy by far more than is usual, so the two cells may have relaxed to different structures, and the energies and levels there are less sure.", "The functionals r²SCAN and HSE06 agree that this defect can turn positive (a donor level), and that it is stable at a charge of +1 and 0. A level counts here however deep it is, and needn't dope the crystal. Further charges may be stable in each. The defect has no settled list of charges in DD-RSH-CAM. No level has a value in two of them. These results aren't independent: each hybrid starts from r²SCAN's structures and spins and tries no other charge, and r²SCAN takes HSE06's band edges.", "Across a series of dopants on C's site in this crystal, r²SCAN, HSE06 and DD-RSH-CAM agree on the trend of the levels that all three give as values. Among 16 dopants, 226 pairs of those levels have the same charges and lie at least 5% of the gap apart in some functional, and all three put 226 of these pairs in the same order. That leaves out any level that one of them doesn't settle, on which they may agree less. On whether a dopant can turn positive, negative, both or neither anywhere in the gap, they agree for 14 of the 15 whose stable charges all three give.", "The remaining notes are on the crystal's structure and ground state.", "Another structure of this formula, a measured one (COD 1200018) in space group R-3m, whose strongest bonds, judged by their lengths, form layers, lies 113 meV per atom below the crystal."]}, "run_times": {"this_property": ["Our DFT code, r²SCAN DFPT permittivity and Born charges with their ground state (2 atoms, 9×9×9 k-mesh, further k-points of its own for the field's response): 3 s on 4 vCPUs (Intel Xeon 6975P-C).", "Our DFT code, RPA@r²SCAN dielectric matrix at one q-point with its ground state (2 atoms, 3×3×3 k-mesh, 101 empty bands, 150 eV screening cutoff): 1 s on 4 vCPUs (AMD EPYC).", "Our DFT code, DD-RSH-CAM single point (2 atoms, 432 k-points): 1 s on 16 vCPUs (AMD EPYC).", "Our DFT code, DD-RSH-CAM's screened stand-in single point with band energies (2 atoms, 432 k-points, bands at 2 k-points): 2 s on 16 vCPUs (AMD EPYC).", "Our DFT code, r²SCAN single point (2 atoms, 9×9×9 k-mesh): 3 s on 4 vCPUs (AMD EPYC).", "Our DFT code, HSE06 single point with band energies (2 atoms, 432 k-points, bands at 2 k-points): 3 s on 16 vCPUs (Intel Xeon).", "Our DFT code, r²SCAN single point with band energies (2 atoms, 12×12×12 k-mesh, bands at 4 k-points): 2 s on 4 vCPUs (AMD EPYC).", "Our DFT code, r²SCAN DFPT Γ-point phonons, permittivity and Born charges with their ground state (2 atoms, 9×9×9 k-mesh, further k-points of its own for the field's response): 4 s on 4 vCPUs (AMD EPYC).", "pydefect, finite-size charge corrections, 14 runs: 1 to 3 s each on 4 vCPUs (AMD EPYC), summing to 31 s.", "Its runs, timed or not, include those on the perfect crystal, and the semilocal search for the defect's structures."]}}